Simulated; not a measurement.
{"film": "amorphous In–Ga–Zn oxide (In:Ga:Zn = 2:1:1)", "defect": "one H in an oxygen vacancy", "method": "Plane-wave PAW DFT in VASP 6.6.1, with the potentials In_d, Ga_d_GW, Zn, O and H, at 450 eV, in a periodic amorphous cell of about 72 metal atoms, made self-consistent at the one k-point (¼, ¼, ¼). Each run begins with a rough one in PBEsol, which in a charged cell gives a BRMIX warning, as it starts from neutral atoms. Every run is a single point at a structure that r²SCAN relaxed in our DFT code, in a cell that a learned potential had quenched. A defect's structure is a minimum from a search about one site. It needn't be the lowest there, nor its charge the stable one. The cell has one defect for about 100 O, and a uniform background cancels any charge. Its O are matched to the perfect film's by the least movement, which also names any vacant site, and a distance from the defect is from the nearest of that site and its H. r²SCAN and LAK are meta-GGAs, and HSE06 is a screened hybrid. A shift is a core electron's binding energy, as XPS sees it, less its element's mean in the perfect cell. An initial-state shift has no hole, and is that of the depth of r²SCAN's 1s level, for the metals too. A shift with the hole comes from the cost in total energy of taking an electron from one atom's O 1s, In 3d, Ga 2p or Zn 2p shell and out of the cell, while the valence electrons relax, without spin, and the atoms and the other core electrons are held. That cost less the 1s level's depth is set against its mean over eight O, or two atoms of that metal, drawn at random from the perfect cell, and the difference is added to the initial-state shift. A defect's cell is aligned with the perfect one on the levels of the half of the atoms that lie furthest from the defect. The atoms described are any hydroxyl's O, the nearest metal to any H on metal and, where electrons are trapped, the nearby metal or pair of metals whose spheres gain most s electrons in r²SCAN. Beside an H, those must also match the metals that hold the electrons in our DFT code. If that leaves no O or no metal, the most changed one is added, which is that within 4 Å whose 1s level the defect moves most, up or down. In, Ga and Zn count as bonded to O within 2.65, 2.35 and 2.5 Å, and to H within 2.45, 2.2 and 2.25, and H to O within 1.3.", "film's_making": "The film is modelled by 8 cubic, periodic and stoichiometric cells of 171 atoms, with no surface and no hydrogen of their own. A learned potential cooled each from a melt, at 10 K/ps from 1,900 to 700 K, at no pressure. r²SCAN relaxed the cells to zero pressure, though a cube keeps a shear stress of about 1 GPa, and aged them: it put a vacancy (neutral, and +2) or a proton at each O, or a hydride beside each metal atom, relaxed, undid that and relaxed again, and kept any form that was over 0.04 eV lower with no O–O or metal–metal bond. A wider search can still find lower ones. A sputtered or ALD film isn't made so, and its structure may differ.", "known_errors": "An initial-state shift can have the wrong sign beside a defect: in our first 450 or so defects, r²SCAN's hole added 0.4 to 1.0 eV at a hydroxyl, and took 0.3 to 1.0 eV from a metal with trapped electrons, 0.2 ± 0.1 from a hydride's metal and 0.1 ± 0.2 from an O beside a vacancy. Beside a charged defect that was alone, with no free carriers, the shifts would be roughly 0.2 eV higher for each positive charge and lower for each negative one, which can be 100% of them, and that isn't added. The few drawn atoms leave the zero of the shifts with a hole unsure by about 0.04 eV, or 8% of a shift of 0.5 eV. In five defects' cells, a cutoff of 600 eV or four k-points moved r²SCAN's shifts by at most 0.01 eV, or 2% of their mean size. Between gases, such shifts were within about 5% of those of PySCF with all electrons, though each metal had only two or three gases. No larger cell was tried, and no second code has repeated a film.", "lab_check": "Against hydroxyls' measured O 1s shifts in eight crystalline hydroxides and oxyhydroxides, r²SCAN's were 14% (0.16 eV) off on average, mostly too small, which passes our bar of 25%. LAK's and HSE06's were 12% off. In amorphous InGaZnO₄, ZnGa₂O₄ and ZnAl₂O₄, seven separations of O 1s from a metal's line, less the same in that metal's own oxide, were 92% (0.23 eV) off in r²SCAN, which misses that bar, though the sources themselves scatter by 0.1 to 0.3 eV. The shifts of metal–metal bonds in GaSe and InSe had the right sign and were 33% too small, but are too few for a test. No shift at a vacancy or a hydride was checked.", "series": "XPS shifts: single H atoms in oxygen vacancies in amorphous In–Ga–Zn oxide (In:Ga:Zn = 2:1:1)", "cell": {"name": "cell 6, site 99", "atoms_with_no_defect": "In36 Ga18 Zn18 O99", "side_Å": 13.0, "film's_density_g/cm³": 6.1}, "charge": "+1", "hydrogen_is": "H on metal", "metals_about_the_vacant_site_in_the_perfect_film": "In2Ga", "atoms_within_4_Å_of_the_defect_or_described_below,_by_their_numbers_in_this_cell,_xyz_in_Å": "the vacant site: -0.28 0.17 0.04; H 170: 0.00 0.00 0.00; In 33: 1.75 0.49 -0.18; In 8: -1.24 -1.14 -1.24; O 153: -2.63 0.40 -1.34; Ga 36: -2.50 1.82 -0.20; O 124: 0.59 -2.28 -1.69; O 117: -0.37 0.10 -2.95; O 144: -2.34 1.73 1.61; O 163: 2.70 -1.47 0.01; O 122: -1.25 3.06 -0.85; O 94: 1.76 2.74 -0.36; O 95: 2.46 0.64 -2.19; O 155: -1.50 -1.31 2.85; Ga 51: 1.80 -3.04 -0.41; O 160: 1.66 -1.30 2.90; O 105: -2.62 -2.53 -0.35; O 83: 3.38 0.83 1.10; Zn 58: 0.24 3.81 0.24; In 21: 1.55 -0.96 -3.30; Ga 47: -1.00 1.78 -3.51; Ga 39: 0.09 -1.08 3.84", "about_this_form": ["The film doesn't go back once this defect is undone, so its changes include a lasting rearrangement."], "atoms": [{"line": "O 1s of atom 144", "is": "the most changed O within 4 Å", "neighbours_(and_how_many_O_each_metal_has)": "Ga at 1.82 Å (4 O), In at 2.12 Å (6 O), Zn at 2.14 Å (5 O)", "from_the_defect_Å": 3.02, "in_the_perfect_film": "Ga at 1.81 Å (4 O), Zn at 1.94 Å (4 O), In at 2.13 Å (6 O)", "moved_from_there_Å": 0.05, "initial-state_shift_in_r²SCAN_eV": -0.53, "of_which_the_change_from_the_perfect_film_eV": -0.42, "shift_with_the_hole_eV": {"r²SCAN": -0.53, "LAK": -0.51, "HSE06": -0.56}}, {"line": "In 3d of atom 33", "is": "the nearest metal to an H on metal", "neighbours": "O at 2.10, 2.14, 2.19 and 2.25 Å; H at 1.83 Å; nearest metal Ga at 3.17 Å", "from_the_defect_Å": 1.83, "in_the_perfect_film": "O at 2.05, 2.07, 2.14, 2.14 and 2.26 Å; nearest metal Ga at 3.17 Å", "moved_from_there_Å": 0.12, "initial-state_shift_in_r²SCAN_eV": 0.52, "of_which_the_change_from_the_perfect_film_eV": 0.52, "shift_with_the_hole_eV": {"r²SCAN": 0.32, "LAK": 0.33, "HSE06": 0.33}}], "other_atoms_within_4_Å": {"columns": "the atom (and its neighbours), its distance from the defect in Å, its initial-state shift in r²SCAN, and the change in that from the perfect film, in eV", "rows": ["In 8 (5 O and 1 H, was 6 O) 2.07 0.53 0.43", "O 153 (InGaZn) 2.74 0.23 0.36", "Ga 36 (4 O) 2.78 -0.27 -0.11", "O 124 (In3Ga) 2.90 0.61 0.22", "O 117 (In3Ga) 2.97 0.21 0.04", "O 163 (InGa2) 3.08 -0.12 0.21", "O 122 (Ga2Zn) 3.18 0.28 -0.07", "O 94 (In3Zn) 3.27 0.23 -0.02", "O 95 (In3Zn) 3.35 0.36 0.09", "O 155 (In2Ga) 3.40 -0.06 -0.14", "Ga 51 (4 O) 3.55 0.01 0.12", "O 160 (In2Ga) 3.58 -0.09 0.02", "O 105 (InZn3) 3.60 -0.01 0.03", "O 83 (In3Ga) 3.65 -0.21 0.14", "Zn 58 (4 O) 3.69 0.09 -0.04", "In 21 (6 O) 3.77 0.21 0.02", "Ga 47 (4 O) 3.97 0.20 0.03", "Ga 39 (4 O) 3.99 0.13 0.00"]}, "initial-state_shifts_in_r²SCAN_of_the_cell's_98_O": {"mean_change_from_the_perfect_film_of_the_12_within_4_Å_eV": 0.04, "greatest_eV": {"here": 0.94, "at_the_same_sites_in_the_perfect_film": 0.85}, "number_over_+0.8_eV": {"here": 1, "at_the_same_sites_in_the_perfect_film": 1}}, "rough_addition_to_the_shifts_beside_the_defect_if_it_were_alone,_with_no_background_or_free_carriers,_as_a_point_charge_in_the_film's_calculated_static_permittivity_eV": 0.19, "mean_seconds_for_one_hole_on_16_vCPUs,_with_the_last_two_starting_from_r²SCAN's_orbitals": {"the start in PBEsol": 233, "r²SCAN": 418, "LAK": 551, "HSE06": 2527}, "run_times": ["r²SCAN ground state, with core levels and field gradients, in VASP, 2 runs (171 atoms): 519 to 719 s each on 16 vCPUs (AMD EPYC, Intel Xeon).", "single points with a core hole in r²SCAN, then LAK, then HSE06, in VASP, 2 runs (171 atoms): 2,903 to 4,558 s each on 16 vCPUs (AMD EPYC, Intel Xeon).", "LAK ground state, with core levels and field gradients, in VASP (171 atoms): 1,321 s on 16 vCPUs (Intel Xeon).", "HSE06 ground state, with core levels and field gradients, in VASP (171 atoms): 3,435 s on 16 vCPUs (Intel Xeon)."]}